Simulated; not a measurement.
{"formula": "Na2NpF6", "space_group": "C2", "property": "relaxed structure and formation energy", "method": {"name": "r²SCAN", "program": "dft", "known_error": "On compounds of Pa to Cm in our tests, with or without rVV10, it missed over 50 measured formation enthalpies by 0.07 to 0.08 eV per atom and 147 volumes by 2.2% on average."}, "notes": ["A learned potential took the relaxation's first steps, and DFT finished it. No distortion of lower symmetry was looked for, except any that an order of spins or orbitals brings, so the crystal may be unstable against one.", "The values with spin–orbit coupling rest on a further run, with no atom moved and the spins started along c. All the others leave it out. With Pa to Cm we haven't tested the coupling's effect on the formation energy against measurement, and it can differ much between functionals and between programs.", "The hull is built from a list of measured and predicted phases of these elements, in the same method. Most of those were relaxed by a learned potential and then loosely by DFT, which in a few left the potential's cell as it was.", "In our tests the cohesive energies of Th to Cm missed by up to 1 eV per atom.", "A label such as Na1 counts that element's sites, in the structure's order.", "The formation energy is relative to bcc Na, α-Np and F₂ molecules.", "A partly filled 5f shell has several states in r²SCAN, and a calculation can end in one that is up to 0.1 eV per atom above the lowest, with another gap and another ranking of the magnetic orders. An order of the 5f electrons can distort a crystal far more here than it really does: in our tests it strained a cubic one by 3.5%.", "The moments on neptunium are the spins alone, without the orbital moment, which opposes the spin and is usually as large or larger. The real moments on neptunium, and their order, may be quite different, or they may vanish.", "Neptunium has no stable isotope, so this crystal is radioactive.", "Its gap is called direct or indirect in the zone of the magnetic cell, which is twice as large as the crystal's primitive cell and folds its bands. r²SCAN puts the filled 5f levels of neptunium too high and the empty ones too low, so the real gap may be much wider than r²SCAN's, as it was by 1.5 to 2 eV in our tests of three dioxides.", "r²SCAN can choose the wrong magnetic order, or give one to a crystal that really has none."], "caution": "Some of these results are doubtful; see the notes after them.", "structure": {"cell": {"a": 12.62, "b": 5.933, "c": 7.384, "beta": 125.78}, "sites": [["Na", "4c", 0.1664, 0, 0.1655], ["Na", "4c", 0.1667, 0.0013, 0.6987], ["Np", "4c", 0.0068, 0.5014, 0.2568], ["F", "2a", 0, 0.2518, 0], ["F", "2b", 0, 0.2515, 0.5], ["F", "4c", 0.0019, 0.8773, 0.7547], ["F", "4c", 0.1249, 0.6253, 0.1226], ["F", "4c", 0.1245, 0.628, 0.6269], ["F", "4c", 0.1863, 0.3144, 0.9355], ["F", "4c", 0.1913, 0.3157, 0.4419]], "relaxed_in": "r²SCAN", "before_relaxation": {"source": "a calculated one from the Alexandria database", "space_group": "P321", "cell": {"a": 6.034, "c": 3.738}, "sites": [["Na", "2d", "1/3", "2/3", 0.437], ["Np", "1a", 0, 0, 0], ["F", "3e", 0.6304, 0, 0], ["F", "3f", 0.2478, 0, 0.5]]}}, "values": {"formation_energy_eV_per_atom": -3.599, "energy_above_hull_meV_per_atom": 6, "cohesive_energy_eV_per_atom": 4.91, "band_gap_eV": 1.65, "gap_is_direct": true, "least_direct_gap_eV": 1.65, "density_g_per_cm3": 5.88, "volume_Å3_per_atom": 12.46, "magnetic_order": "antiferromagnetic", "kind_of_order_is_decided_in_this_method": false, "net_moment_μB_per_formula_unit": 0.0, "formation_energy_with_spin_orbit_eV_per_atom": -3.6, "band_gap_with_spin_orbit_eV": 1.57, "dimensions_of_bonding": 3, "is_polar": true, "nearest_neighbours_Å": {"Np–F": 2.19, "Na–F": 2.26}, "neighbours": {"Na1": "9 F (3 at 2.26 to 2.27 and 6 at 2.58 to 2.65 Å)", "Na2": "9 F (6 at 2.27 to 2.47 and 3 at 2.77 to 2.82 Å)", "Np": "9 F at 2.19 to 2.39 Å", "F1, F2, F4 and F5": "2 Na at 2.26 to 2.27 Å and 2 Np at 2.34 to 2.39 Å", "F3, F6 and F7": "1 Np at 2.19 to 2.27 Å and 4 Na at 2.46 to 2.82 Å"}, "shortest_distances_of_other_pairs_Å": {"Na–Na": 3.41, "Np–Np": 3.69, "Na–Np": 3.81}, "lowest_mixture_of_other_formulas": [{"formula": "NaNp2F9", "space_group": "Cc", "share_of_atoms": 0.667, "formation_energy_eV_per_atom": -3.867, "structure_is_by_analogy": true}, {"formula": "NaF", "space_group": "Fm-3m", "share_of_atoms": 0.333, "formation_energy_eV_per_atom": -2.951, "structure_is_from": "the Materials Project"}], "energy_above_that_mixture_meV_per_atom": -37}, "notes_on_the_results": {"notes": ["The crystal's relaxation began in space group P321 with 9 atoms in the primitive cell, and didn't keep that symmetry.", "Through its 9 F, each Na shares faces with 5 Na, edges with 6 Np, and corners with 6 Na. Through its 9 F, Np shares faces with 2 Np, and edges with 12 Na.", "The crystal lies 6 meV per atom above another structure of this formula, one from our own calculations in space group Immm. That structure has a formation energy of −3.605 eV per atom and 13.7 Å³ per atom, and is listed with 9 atoms in its primitive cell. On its own mesh of k-points, that structure's gap is 1.6 eV in r²SCAN (a full calculation may find another magnetic order, and a gap that differs by about 1 eV).", "The NaNp₂F₉ in the mixture lies 4 meV per atom below a measured form, which is in space group Pnma (COD 2106862).", "The magnetic order is undecided, since the lowest states are too close to rank with confidence."]}, "run_times": {"relaxation_and_ground_state": ["The learned potential PET-OMat, first guess at the structure, which DFT may not use (9 atoms): 9 s on 4 vCPUs (AMD EPYC).", "r²SCAN single point, 10 runs: from 14 s (9 atoms, 243 k-points, light settings) to 55 s (9 atoms, 200 k-points, spin-polarised, light settings) on 4 vCPUs, summing to 5.1 min.", "r²SCAN single point, 12 runs (spin-polarised): from 16 s (18 atoms, 100 k-points, light settings) to 7.0 min (36 atoms, 144 k-points, light settings) on 16 vCPUs (AMD EPYC), summing to 19 min.", "r²SCAN relaxation, 6 runs (spin-polarised): from 77 s (9 atoms, 480 k-points, 9 steps) to 20 min (36 atoms, 144 k-points, 4 steps) on 16 vCPUs (AMD EPYC), summing to 46 min.", "r²SCAN single point with band energies, 3 runs (36 atoms, spin-polarised): from 60 s (18 k-points, bands at 14 k-points) to 7.0 min (144 k-points, bands at 114 k-points) on 16 vCPUs (AMD EPYC), summing to 13 min.", "r²SCAN+SOC single point with band energies (36 atoms, 18 k-points, bands at 14 k-points): 7.2 min on 16 vCPUs (AMD EPYC).", "Together these used 23 vCPU-hours."]}}